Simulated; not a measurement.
{"formula": "Ba2SrTi3O9", "space_group": "Cmm2", "property": "spontaneous polarisation and its reversal", "method": {"name": "r²SCAN, by the Berry phase along a path from a relaxed non-polar structure, at 0 K", "program": "The DFT code, with our own scripts for that structure, the path, the branch and the barrier", "known_error": "In our tests on 22 ferroelectric phases, the polarisation at 0 K was typically 28% from the one measured at finite temperature and usually too high, by half or more in all five with barriers under 5 meV per atom. At worst it was 6.6 times the measured one in SrBi₂Ta₂O₉ and 3.5 times in Sn₂P₂S₆, or 1.9 and 2.3 times other published values, which we took up only after seeing those misses. No measurement tests the barrier or the field."}, "notes": ["The polarisation is the change from the reference, a non-polar structure halfway to the reversed crystal, on the one branch that the Berry phase follows over 6 points of a path from there to the crystal, which are interpolated and not relaxed. It is the charge that this route carries, and one that moves other atoms, or turns whole molecules, can give another size or the opposite sign.", "The reference was relaxed with its symmetry held, and is given with its own axes, origin and order of sites.", "The shifts of the crystal's sites run from the reference to the crystal, and are measured from the mean of the O atoms.", "The reference is the top of the path. Another route could be easier.", "The ideal field comes from the path's steepest slope of the energy against the polarisation, with the whole crystal turning over at once. Real crystals switch at far lower fields, by moving the walls between domains, if they don't break down first.", "References were sought only in the crystal's primitive cell. An antipolar order that needs a larger cell wasn't tried, and could lie far lower, even below the crystal.", "The remaining notes are on the crystal's structure and ground state.", "The gap in r²SCAN is typically 20 to 30% too narrow, by our tests."], "caution": "Some of these results are doubtful; see the notes after them.", "structure": {"cell": {"a": 5.593, "b": 16.755, "c": 4.038}, "sites": [["Ba", "4e", 0, 0.333, 0], ["Sr", "2a", 0, 0, 0.0118], ["Ti", "2b", 0, 0.5, 0.5161], ["Ti", "4e", 0, 0.1647, 0.5159], ["O", "2b", 0, 0.5, 0.971], ["O", "4c", 0.25, 0.25, 0.4844], ["O", "4e", 0, 0.1629, 0.9717], ["O", "8f", 0.2469, 0.0817, 0.4788]], "relaxed_in": "r²SCAN", "starting_structure": "a calculated one from the Materials Project"}, "values": {"spontaneous_polarisation_μC_per_cm2": 34.7, "switching_barrier_upper_bound_meV_per_atom": 3.1, "polar_well_depth_upper_bound_meV_per_atom": 3.1, "ideal_switching_field_upper_bound_MV_per_cm": 1.7, "its_components_along_the_axes_μC_per_cm2": {"c": 34.7}, "quanta_between_branches_μC_per_cm2": {"c": 34.2}, "shifts_along_the_polarisation_Å": {"Ba": 0.09, "Sr": 0.14, "Ti1": 0.16, "Ti2": 0.15, "O1": -0.03, "O2": 0.03, "O3": -0.02, "O4": 0.0}, "reference_band_gap_eV": 2.19, "reference_energy_above_the_crystal_meV_per_atom": 3.1, "reference_structure": {"space_group": "Cmmm", "cell": {"a": 5.612, "b": 16.816, "c": 3.964}, "sites": [["Ba", "4i", 0, 0.3331, 0], ["Sr", "2a", 0, 0, 0], ["Ti", "2c", 0.5, 0, 0.5], ["Ti", "4j", 0, 0.1648, 0.5], ["O", "2b", 0.5, 0, 0], ["O", "4f", 0.25, 0.25, 0.5], ["O", "4i", 0, 0.1633, 0], ["O", "8q", 0.2463, 0.0816, 0.5]]}}, "ground_state": {"method": "r²SCAN", "program": "dft", "energy_above_hull_meV_per_atom": 6, "magnetic_order": "none"}, "notes_on_the_results": {"notes": ["The path has a gap at every point that was calculated.", "The search went on to far references, which take a large shear, or a shift of over 1.2 Å for some atom or 0.56 Å as a root mean square. Their paths' values are printed only for comparison, since a real crystal may well not switch by so long a route.", "A far one, in space group P-1, lies 762 meV per atom above the crystal. It gives no firm polarisation, since it has no gap, or one under 0.15 eV, in r²SCAN (whose gaps are usually too narrow). Followed across the little gap that is left, its path gives a polarisation of 34.7 μC/cm² along +c and a barrier of 762 meV per atom, which are too unsure to be given as values."]}, "run_times": {"this_property": ["r²SCAN relaxation (15 atoms, 48 k-points, 5 steps): 13 s on 4 vCPUs (AMD EPYC).", "r²SCAN relaxation, 2 runs (15 atoms): 12 s (90 k-points, 3 steps) and 20 s (60 k-points, 12 steps) on 16 vCPUs (AMD EPYC).", "r²SCAN single point (15 atoms, 240 k-points): 16 s on 4 vCPUs (AMD EPYC).", "r²SCAN single point (15 atoms, 196 k-points): 10 s on 16 vCPUs (AMD EPYC).", "r²SCAN single point with band energies, 3 runs (15 atoms, 48 k-points): from 12 s (bands at 42 k-points) to 23 s (bands at 75 k-points) on 4 vCPUs (AMD EPYC), summing to 48 s.", "r²SCAN single point with band energies, 2 runs (15 atoms, 108 k-points): 8 s (bands at 7 k-points) and 27 s (bands at 274 k-points) on 16 vCPUs (AMD EPYC).", "r²SCAN single point with Berry-phase polarisation, 6 runs (15 atoms, 324 k-points): 76 to 97 s each on 4 vCPUs (AMD EPYC), summing to 8.8 min.", "r²SCAN single point with Berry-phase polarisation, 9 runs (15 atoms, 324 k-points): 75 s to 1.9 min each on 16 vCPUs (AMD EPYC), summing to 14 min.", "Together these used 4.7 vCPU-hours."]}}